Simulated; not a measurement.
{"formula": "Sc4CoIr", "space_group": "C2/c", "property": "magnetic ground state among collinear orders", "method": {"name": "r²SCAN", "program": "dft", "known_error": "On metals of V to Ni other than oxides and halides in our tests, it told rightly whether a magnet has a net moment or is an antiferromagnet in 82 of 96, made strong magnets' net moments 14% too large on average, and gave moments to 13 of 22 that have no magnetic order. Its competing phases and elements may have used any of our builds. Put on one zero, their energies agreed within 0.13 meV per atom in nine of ten, but about one magnetic run in fifty ended in another state."}, "notes": ["The moments are spins alone, and a site's is that within a sphere whose radius is about 0.4 of its atom's shortest bond.", "A label such as Sc1 counts that element's sites, in the structure's order.", "The values with spin–orbit coupling rest on a further run, with no atom moved and the spins started along c. All the others leave it out.", "r²SCAN puts the magnetic metals Cr, Fe and Co too low in energy beside many of their compounds, so one that has been made can seem unstable, most of all where that element is among its competing phases.", "Plain r²SCAN's moments in the antiferromagnetic metals that we tested were about right where the measured ones are large, but 1 to 2 μB too high where those are about 2 μB or less. Plain r²SCAN also gives moments, small or large, to many metals that have no magnetic order."], "caution": "Some of these results are doubtful; see the notes after them.", "values": {"magnetic_order": "antiferromagnetic", "kind_of_order_is_decided_in_this_method": true, "net_moment_μB_per_formula_unit": 0.0, "site_moments_μB": {"Sc1": [0.17, -0.17], "Sc2": [0.14, -0.14], "Co": [0.5, -0.5]}, "with_spin_orbit": {"sizes_of_spin_moments_μB": {"Sc": 0.15, "Co": 0.48}}, "without_it_on_the_same_k_points": {"sizes_of_spin_moments_μB": {"Sc": 0.15, "Co": 0.48}}, "list_of_orders": [{"order": "the ground state's order (spins opposed in none of the Co–Co pairs at 2.81 Å and all at 6.94 Å)", "energy_meV_per_magnetic_atom": -11.0}, {"order": "parallel spins on Co", "energy_meV_per_magnetic_atom": 0}, {"order": "spins opposed in none of the Co–Co pairs at 2.81 Å and half at 6.94 Å", "energy_meV_per_magnetic_atom": 10.1}, {"order": "spins opposed in half of the Co–Co pairs at 2.81 Å and none at 6.94 Å", "energy_meV_per_magnetic_atom": 14.5}, {"order": "spins opposed in all of the Co–Co pairs at 2.81 Å and none at 6.94 Å", "energy_meV_per_magnetic_atom": 33}]}, "structure": {"cell": {"a": 8.19, "b": 12.023, "c": 5.627, "beta": 121.64}, "sites": [["Sc", "8f", 0.126, 0.1755, 0.0938], ["Sc", "8f", 0.1994, 0.4381, 0.2784], ["Co", "4e", 0, 0.0018, 0.25], ["Ir", "4e", 0, 0.6391, 0.25]], "relaxed_in": "r²SCAN", "starting_structure": "a calculated one from the Alexandria database"}, "ground_state": {"method": "r²SCAN", "program": "dft", "energy_above_hull_meV_per_atom": 79}, "notes_on_the_results": {"notes": ["By their coarse meshes of k-points, the list's energies can be several meV off.", "Spins are parallel out to 5.63 Å, and opposed in all of the Co–Co pairs at 6.94 Å and in all at 7.02 Å. The spins form alternating (010) layers, 6.0 Å apart.", "This is the lowest state found from 11 collinear starts. The list's distances and energies, per Co, are from rougher runs with fewer k-points, on the structure relaxed from parallel spins. With the two compared states relaxed and with the full k-points, this state lies 11.9 meV per Co below the state whose large Co spins are parallel. The list leaves out further states, from +18.6 up."]}}